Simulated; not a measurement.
{"formula": "NdBi2O4I", "space_group": "P4/mmm", "property": "band gap", "method": {"name": "HSE06, without phonons or spin–orbit coupling, but for the values that name the coupling", "program": "Our DFT code (and our DFT code for the ground state's spin–orbit coupling)", "known_error": "In our tests on 56 compounds of Tl, Pb or Bi, HSE06 without spin–orbit coupling missed the measured gap by 0.5 eV on average, and was usually too wide."}, "notes": ["Real 4f levels can lie within the gap, and absorb light below it.", "In our tests on 16 gaps under 4 eV, HSE06 with the coupling was 0.2 eV narrower than measured on average, and it can be 1 eV narrower in an ionic crystal.", "The remaining notes are on the crystal's structure and ground state.", "Nd is calculated as trivalent, with its 4f electrons held in the core, so their moment and levels are left out. Its PAW file is pslibrary's, regenerated with an added f projector that was set by agreement with VASP."], "values": {"band_gap_eV": 2.04, "gap_type": "indirect", "valence_top_at": "X", "conduction_bottom_at": "Γ", "least_direct_gap_eV": 2.5, "least_direct_gap_at": "Γ", "band_gap_with_spin_orbit_eV": 1.64, "least_direct_gap_with_spin_orbit_eV": 1.86}, "structure": {"cell": {"a": 3.978, "c": 9.744}, "sites": [["Nd", "1a", 0, 0, 0], ["Bi", "2h", 0.5, 0.5, 0.2587], ["O", "4i", 0, 0.5, 0.1499], ["I", "1b", 0, 0, 0.5]], "relaxed_in": "r²SCAN", "starting_structure": "a measured one from the Crystallography Open Database"}, "ground_state": {"method": "r²SCAN", "program": "Our DFT code, and our DFT code for spin–orbit coupling", "energy_above_hull_meV_per_atom": 0, "band_gap_eV": 1.64, "band_gap_with_spin_orbit_eV": 1.24, "magnetic_order_without_4f_moments": "none"}, "notes_on_the_results": {"notes": ["The gap with spin–orbit coupling is HSE06's, less the 0.40 eV that the coupling takes from the gap in r²SCAN on this structure. That is only an estimate. The least direct gap with it is estimated in the same way. HSE06 itself wasn't run with the coupling, which the build that ran it can't add with 4f electrons in the core.", "The remaining notes are on the crystal's structure and ground state.", "The earlier builds can't add it with PAW files that hold 4f electrons in the core. The two runs' gaps are 1.24 eV with the coupling and 1.64 eV without it, and the gap that is given adds that change to the ground state's own."]}, "run_times": {"this_property": ["Our DFT code, HSE06 single point with band energies (8 atoms, 64 k-points, bands at 1 k-point): 29 s on 16 vCPUs (AMD EPYC)."]}}